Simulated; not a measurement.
{"formula": "V3Co", "space_group": "Pm-3n", "property": "Bader charges", "method": {"name": "r²SCAN, with Bader's analysis of the density", "program": "our DFT code", "known_error": "In our tests on over 100 crystals, our DFT code's and VASP's mean charges of an element differed by 0.01 e in the median, and by about 0.3 e at most, in perchlorates, where our DFT code's match a calculation with all the electrons."}, "notes": ["A Bader charge is not an oxidation state: in a salt it's usually smaller, and in an alloy it also counts how the atoms share the space.", "Our own script averages the atoms' charges, and gives any maximum of the density on a bond between two like atoms of a non-metal or metalloid to those atoms.", "Electrons between the atoms, as in an electride, count as an atom's unless the density has a maximum there."], "values": {"mean_charges_e": {"V": 0.54, "Co": -1.62}, "mean_basin_volumes_Å3": {"V": 11.0, "Co": 16.1}}, "structure": {"cell": {"a": 4.616}, "sites": [["V", "6c", 0.25, 0, 0.5], ["Co", "2a", 0, 0, 0]], "relaxed_in": "r²SCAN", "starting_structure": "a calculated one from the Materials Project"}, "ground_state": {"method": "r²SCAN", "program": "our DFT code", "energy_above_hull_meV_per_atom": 0, "magnetic_order": "none"}, "run_times": {"this_property": ["Our DFT code, r²SCAN single point with Bader charges (8 atoms, 11×11×11 k-mesh): 13 s on 4 vCPUs (AMD EPYC)."]}}